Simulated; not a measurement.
{"material": "amorphous Nb₀.₆Si₀.₄O₁.₄N₀.₆ on GaN", "family": "amorphous insulators on GaN and silicon carbide", "design": {"channel": "GaN", "host": "Nb", "guest": "Si", "share": 0.4, "nitrogen": 0.3}, "what": "one periodic stack of amorphous Nb₀.₆Si₀.₄O₁.₄N₀.₆ and GaN(0001), with two interfaces", "formula": "Ga120Nb23H18N145O59Si15", "method": "Quenched from the melt with the learned potential PET-MAD, and partly relaxed in r²SCAN with the channel's inner planes held. The barriers use this stack's line-up, HSE06 edges for the channel, and dielectric-dependent PBE0 edges for the vibrating glass. The channel is two mirrored halves, whose backs are capped with hydrogen and face each other across a gap.", "check_against_measurements": {"summary": "Barriers for holes were compared with 18 photoemission values from three groups, mostly of simple oxides on GaN. A change of insulator within one group's values was 0.63 eV off, against 1.03 eV for predicting no change, but among the metal oxides alone it was hardly better than predicting no change. Barriers for electrons failed the same check (1.6 eV off, no better than no change), and oxynitrides, the interface's own dipole and the other properties are unchecked.", "properties": {"barrier for holes": {"bar": "missed, with an error in a change of 0.63 eV, where 0.5 was allowed and predicting no change gives 1.03", "least_change_taken_as_resolved": "0.65 eV"}}, "failed": {"barrier for electrons": "an error in a change of 1.63 eV, against a bar of 0.50 and 1.60 for predicting no change"}}, "known_limit": "Against 12 measured cases on GaN and SiC, ten of this method's conduction edges were within about 0.8 eV, as often high as low. MgO's was about 3 eV too low, and that of an oxide of Al and Ti 1.5 eV too high. So a change in the barrier for electrons between insulators was no better than predicting none.", "caveats": ["By our own rule, a cell is partly crystallised if its cations' strongest Bragg peak is over half a perfect crystal's. Glassy ones have 0.15 to 0.4 of it, and some lie between.", "The hybrid's gaps of these glasses can miss those of real films by about 2 eV either way. Silica's is 9.9 eV against a measured 8.9 (Afanas'ev and Stesmans, 2000), and MgO's barriers on GaN are 2.3 eV for holes and 0.1 for electrons, against a measured 1.2 and 2.8 (Supardan and colleagues, 2019)."], "quench_ps": 14.1, "partly_crystallised": false, "strongest_bragg_peak_of_the_cations": 0.207, "barriers_ev": {"electrons": 0.281, "holes": 0.47}, "r2scan_gap_at_one_k_point_ev": 0.032, "largest_force_left_ev_angstrom": 0.109, "structure_from_learned_potential": {"lattice_angstrom": [[9.567, 5.524, 0.0], [-9.567, 5.524, 0.0], [0.0, 0.0, 46.751]], "sites_fractional": [["Ga", 0.9961, 0.4976, 0.5984], ["Ga", 0.164, 0.8299, 0.6008], ["Ga", 0.9944, 0.9927, 0.5984], ["Ga", 0.1639, 0.3293, 0.5995], ["Ga", 0.3311, 0.6652, 0.6008], ["Ga", 0.3283, 0.1647, 0.5998], ["Ga", 0.4954, 0.4967, 0.6009], ["Ga", 0.6643, 0.8285, 0.598], ["Ga", 0.4974, 0.0008, 0.5999], ["Ga", 0.6623, 0.3296, 0.5985], ["Ga", 0.8301, 0.6623, 0.5976], ["Ga", 0.8259, 0.1601, 0.5997], ["N", 0.1647, 0.6623, 0.5864], ["N", 0.3291, 0.9978, 0.5867], ["N", 0.1607, 0.1614, 0.5863], ["N", 0.3303, 0.4986, 0.5868], ["N", 0.4974, 0.8329, 0.5873], ["N", 0.4966, 0.3322, 0.5866], ["N", 0.6623, 0.6601, 0.5859], ["N", 0.8291, 0.9969, 0.586], ["N", 0.6638, 0.1646, 0.5859], ["N", 0.8305, 0.4963, 0.5854], ["N", 0.9983, 0.8274, 0.5857], ["N", 0.995, 0.3285, 0.588], ["Ga", 0.167, 0.6665, 0.5444], ["Ga", 0.3326, 0.9997, 0.5447], ["Ga", 0.1663, 0.166, 0.5443], ["Ga", 0.3334, 0.5003, 0.5447], ["Ga", 0.4992, 0.8334, 0.5446], ["Ga", 0.4995, 0.3336, 0.5445], ["Ga", 0.6657, 0.6651, 0.544], ["Ga", 0.833, 0.9998, 0.544], ["Ga", 0.6663, 0.1663, 0.5441], ["Ga", 0.833, 0.4995, 0.5437], ["Ga", 0.0006, 0.8326, 0.544], ["Ga", 0.9995, 0.3325, 0.5447], ["N", 0.0, 0.5, 0.5309], ["N", 0.1667, 0.8333, 0.5309], ["N", 0.0, 0.0, 0.5309], ["N", 0.1667, 0.3333, 0.5309], ["N", 0.3333, 0.6667, 0.5309], ["N", 0.3333, 0.1667, 0.5309], ["N", 0.5, 0.5, 0.5309], ["N", 0.6667, 0.8333, 0.5309], ["N", 0.5, 0.0, 0.5309], ["N", 0.6667, 0.3333, 0.5309], ["N", 0.8333, 0.6667, 0.5309], ["N", 0.8333, 0.1667, 0.5309], ["Ga", 0.0, 0.5, 0.489], ["Ga", 0.1667, 0.8333, 0.489], ["Ga", 0.0, 0.0, 0.489], ["Ga", 0.1667, 0.3333, 0.489], ["Ga", 0.3333, 0.6667, 0.489], ["Ga", 0.3333, 0.1667, 0.489], ["Ga", 0.5, 0.5, 0.489], ["Ga", 0.6667, 0.8333, 0.489], ["Ga", 0.5, 0.0, 0.489], ["Ga", 0.6667, 0.3333, 0.489], ["Ga", 0.8333, 0.6667, 0.489], ["Ga", 0.8333, 0.1667, 0.489], ["N", 0.1667, 0.6667, 0.4753], ["N", 0.3333, 1.0, 0.4753], ["N", 0.1667, 0.1667, 0.4753], ["N", 0.3333, 0.5, 0.4753], ["N", 0.5, 0.8333, 0.4753], ["N", 0.5, 0.3333, 0.4753], ["N", 0.6667, 0.6667, 0.4753], ["N", 0.8333, 1.0, 0.4753], ["N", 0.6667, 0.1667, 0.4753], ["N", 0.8333, 0.5, 0.4753], ["N", 0.0, 0.8333, 0.4753], ["N", 1.0, 0.3333, 0.4753], ["Ga", 0.1667, 0.6667, 0.4335], ["Ga", 0.3333, 1.0, 0.4335], ["Ga", 0.1667, 0.1667, 0.4335], ["Ga", 0.3333, 0.5, 0.4335], ["Ga", 0.5, 0.8333, 0.4335], ["Ga", 0.5, 0.3333, 0.4335], ["Ga", 0.6667, 0.6667, 0.4335], ["Ga", 0.8333, 1.0, 0.4335], ["Ga", 0.6667, 0.1667, 0.4335], ["Ga", 0.8333, 0.5, 0.4335], ["Ga", 0.0, 0.8333, 0.4335], ["Ga", 1.0, 0.3333, 0.4335], ["N", 0.0, 0.5, 0.4198], ["N", 0.1667, 0.8333, 0.4198], ["N", 0.0, 0.0, 0.4198], ["N", 0.1667, 0.3333, 0.4198], ["N", 0.3333, 0.6667, 0.4198], ["N", 0.3333, 0.1667, 0.4198], ["N", 0.5, 0.5, 0.4198], ["N", 0.6667, 0.8333, 0.4198], ["N", 0.5, 0.0, 0.4198], ["N", 0.6667, 0.3333, 0.4198], ["N", 0.8333, 0.6667, 0.4198], ["N", 0.8333, 0.1667, 0.4198], ["Ga", 0.0, 0.5, 0.3779], ["Ga", 0.1667, 0.8333, 0.3779], ["Ga", 0.0, 0.0, 0.3779], ["Ga", 0.1667, 0.3333, 0.3779], ["Ga", 0.3333, 0.6667, 0.3779], ["Ga", 0.3333, 0.1667, 0.3779], ["Ga", 0.5, 0.5, 0.3779], ["Ga", 0.6667, 0.8333, 0.3779], ["Ga", 0.5, 0.0, 0.3779], ["Ga", 0.6667, 0.3333, 0.3779], ["Ga", 0.8333, 0.6667, 0.3779], ["Ga", 0.8333, 0.1667, 0.3779], ["N", 0.1667, 0.6667, 0.3642], ["N", 0.3333, 1.0, 0.3642], ["N", 0.1667, 0.1667, 0.3642], ["N", 0.3333, 0.5, 0.3642], ["N", 0.5, 0.8333, 0.3642], ["N", 0.5, 0.3333, 0.3642], ["N", 0.6667, 0.6667, 0.3642], ["N", 0.8333, 1.0, 0.3642], ["N", 0.6667, 0.1667, 0.3642], ["N", 0.8333, 0.5, 0.3642], ["N", 0.0, 0.8333, 0.3642], ["N", 1.0, 0.3333, 0.3642], ["H", 0.3333, 1.0, 0.3424], ["H", 0.1667, 0.1667, 0.3424], ["H", 0.3333, 0.5, 0.3424], ["H", 0.5, 0.8333, 0.3424], ["H", 0.6667, 0.6667, 0.3424], ["H", 0.6667, 0.1667, 0.3424], ["H", 0.8333, 0.5, 0.3424], ["H", 0.0, 0.8333, 0.3424], ["H", 1.0, 0.3333, 0.3424], ["Ga", 0.998, 0.5034, 0.0024], ["Ga", 0.1653, 0.8445, 0.9992], ["Ga", 0.0057, 0.0247, 0.0012], ["Ga", 0.156, 0.3223, 0.0013], ["Ga", 0.3252, 0.6652, 0.0006], ["Ga", 0.3343, 0.177, 0.001], ["Ga", 0.4977, 0.509, 0.0006], ["Ga", 0.6713, 0.8388, 0.999], ["Ga", 0.4955, 0.0083, 0.9979], ["Ga", 0.6653, 0.3413, 0.0005], ["Ga", 0.8356, 0.6752, 0.0019], ["Ga", 0.8334, 0.1748, 0.9984], ["N", 0.1632, 0.6746, 0.0135], ["N", 0.3332, 0.0068, 0.0133], ["N", 0.1748, 0.1721, 0.018], ["N", 0.3234, 0.497, 0.0137], ["N", 0.4985, 0.838, 0.0099], ["N", 0.502, 0.3441, 0.0139], ["N", 0.6674, 0.6732, 0.0143], ["N", 0.8306, 0.0088, 0.0138], ["N", 0.6618, 0.1696, 0.0128], ["N", 0.8326, 0.5062, 0.0144], ["N", 0.0015, 0.8485, 0.013], ["N", 0.9976, 0.3378, 0.0144], ["Ga", 0.1662, 0.6679, 0.0556], ["Ga", 0.3335, 0.001, 0.0553], ["Ga", 0.1679, 0.167, 0.0577], ["Ga", 0.3316, 0.4985, 0.0555], ["Ga", 0.5005, 0.8347, 0.0545], ["Ga", 0.5002, 0.3347, 0.0556], ["Ga", 0.6668, 0.6675, 0.0558], ["Ga", 0.8331, 0.0014, 0.0554], ["Ga", 0.6661, 0.1666, 0.0549], ["Ga", 0.8328, 0.5004, 0.0561], ["Ga", 0.0012, 0.8362, 0.0553], ["Ga", 0.9996, 0.3331, 0.0559], ["N", 0.0, 0.5, 0.0692], ["N", 0.1667, 0.8333, 0.0692], ["N", 0.0, 0.0, 0.0692], ["N", 0.1667, 0.3333, 0.0692], ["N", 0.3333, 0.6667, 0.0692], ["N", 0.3333, 0.1667, 0.0692], ["N", 0.5, 0.5, 0.0692], ["N", 0.6667, 0.8333, 0.0692], ["N", 0.5, 0.0, 0.0692], ["N", 0.6667, 0.3333, 0.0692], ["N", 0.8333, 0.6667, 0.0692], ["N", 0.8333, 0.1667, 0.0692], ["Ga", 0.0, 0.5, 0.1111], ["Ga", 0.1667, 0.8333, 0.1111], ["Ga", 0.0, 0.0, 0.1111], ["Ga", 0.1667, 0.3333, 0.1111], ["Ga", 0.3333, 0.6667, 0.1111], ["Ga", 0.3333, 0.1667, 0.1111], ["Ga", 0.5, 0.5, 0.1111], ["Ga", 0.6667, 0.8333, 0.1111], ["Ga", 0.5, 0.0, 0.1111], ["Ga", 0.6667, 0.3333, 0.1111], ["Ga", 0.8333, 0.6667, 0.1111], ["Ga", 0.8333, 0.1667, 0.1111], ["N", 0.1667, 0.6667, 0.1248], ["N", 0.3333, 1.0, 0.1248], ["N", 0.1667, 0.1667, 0.1248], ["N", 0.3333, 0.5, 0.1248], ["N", 0.5, 0.8333, 0.1248], ["N", 0.5, 0.3333, 0.1248], ["N", 0.6667, 0.6667, 0.1248], ["N", 0.8333, 1.0, 0.1248], ["N", 0.6667, 0.1667, 0.1248], ["N", 0.8333, 0.5, 0.1248], ["N", 0.0, 0.8333, 0.1248], ["N", 1.0, 0.3333, 0.1248], ["Ga", 0.1667, 0.6667, 0.1667], ["Ga", 0.3333, 1.0, 0.1667], ["Ga", 0.1667, 0.1667, 0.1667], ["Ga", 0.3333, 0.5, 0.1667], ["Ga", 0.5, 0.8333, 0.1667], ["Ga", 0.5, 0.3333, 0.1667], ["Ga", 0.6667, 0.6667, 0.1667], ["Ga", 0.8333, 1.0, 0.1667], ["Ga", 0.6667, 0.1667, 0.1667], ["Ga", 0.8333, 0.5, 0.1667], ["Ga", 0.0, 0.8333, 0.1667], ["Ga", 1.0, 0.3333, 0.1667], ["N", 0.0, 0.5, 0.1803], ["N", 0.1667, 0.8333, 0.1803], ["N", 0.0, 0.0, 0.1803], ["N", 0.1667, 0.3333, 0.1803], ["N", 0.3333, 0.6667, 0.1803], ["N", 0.3333, 0.1667, 0.1803], ["N", 0.5, 0.5, 0.1803], ["N", 0.6667, 0.8333, 0.1803], ["N", 0.5, 0.0, 0.1803], ["N", 0.6667, 0.3333, 0.1803], ["N", 0.8333, 0.6667, 0.1803], ["N", 0.8333, 0.1667, 0.1803], ["Ga", 0.0, 0.5, 0.2222], ["Ga", 0.1667, 0.8333, 0.2222], ["Ga", 0.0, 0.0, 0.2222], ["Ga", 0.1667, 0.3333, 0.2222], ["Ga", 0.3333, 0.6667, 0.2222], ["Ga", 0.3333, 0.1667, 0.2222], ["Ga", 0.5, 0.5, 0.2222], ["Ga", 0.6667, 0.8333, 0.2222], ["Ga", 0.5, 0.0, 0.2222], ["Ga", 0.6667, 0.3333, 0.2222], ["Ga", 0.8333, 0.6667, 0.2222], ["Ga", 0.8333, 0.1667, 0.2222], ["N", 0.1667, 0.6667, 0.2359], ["N", 0.3333, 1.0, 0.2359], ["N", 0.1667, 0.1667, 0.2359], ["N", 0.3333, 0.5, 0.2359], ["N", 0.5, 0.8333, 0.2359], ["N", 0.5, 0.3333, 0.2359], ["N", 0.6667, 0.6667, 0.2359], ["N", 0.8333, 1.0, 0.2359], ["N", 0.6667, 0.1667, 0.2359], ["N", 0.8333, 0.5, 0.2359], ["N", 0.0, 0.8333, 0.2359], ["N", 1.0, 0.3333, 0.2359], ["H", 0.3333, 1.0, 0.2577], ["H", 0.1667, 0.1667, 0.2577], ["H", 0.3333, 0.5, 0.2577], ["H", 0.5, 0.8333, 0.2577], ["H", 0.6667, 0.6667, 0.2577], ["H", 0.6667, 0.1667, 0.2577], ["H", 0.8333, 0.5, 0.2577], ["H", 0.0, 0.8333, 0.2577], ["H", 1.0, 0.3333, 0.2577], ["N", 0.1151, 0.5234, 0.7031], ["O", 0.8737, 0.0124, 0.6848], ["O", 0.3729, 0.7136, 0.8678], ["N", 0.6457, 0.7215, 0.7537], ["O", 0.8407, 0.3709, 0.9137], ["O", 0.8597, 0.6981, 0.9625], ["Nb", 0.9301, 0.2521, 0.7826], ["O", 0.5053, 0.3296, 0.8514], ["N", 0.248, 0.4186, 0.8512], ["N", 0.057, 0.1749, 0.9711], ["Nb", 0.5854, 0.073, 0.8704], ["N", 0.3127, 0.8078, 0.9173], ["Si", 0.0323, 0.9301, 0.7521], ["O", 0.0611, 0.2078, 0.7979], ["O", 0.8563, 0.237, 0.6958], ["Nb", 0.5547, 0.2624, 0.7198], ["Nb", 0.4267, 0.1112, 0.6642], ["O", 0.5055, 0.0364, 0.6394], ["Nb", 0.1257, 0.6717, 0.9381], ["Si", 0.1366, 0.2655, 0.8679], ["Si", 0.8969, 0.5007, 0.8903], ["O", 0.5925, 0.1439, 0.6922], ["O", 0.5925, 0.4489, 0.7337], ["O", 0.6663, 0.6906, 0.6889], ["O", 0.5563, 0.1656, 0.9022], ["O", 0.7879, 0.1232, 0.6394], ["O", 0.3959, 0.523, 0.6907], ["N", 0.1752, 0.6781, 0.7037], ["O", 0.9906, 0.0308, 0.7334], ["Nb", 0.2, 0.4202, 0.7247], ["O", 0.7191, 0.687, 0.9089], ["N", 0.0037, 0.6453, 0.9095], ["N", 0.3407, 0.1901, 0.6406], ["N", 0.1738, 0.8433, 0.9581], ["O", 0.4682, 0.818, 0.7747], ["O", 0.5402, 0.5946, 0.8597], ["Si", 0.3735, 0.56, 0.9454], ["Nb", 0.4085, 0.1267, 0.7889], ["Nb", 0.3746, 0.5926, 0.8393], ["O", 0.958, 0.5817, 0.7383], ["N", 0.3378, 0.2082, 0.9604], ["O", 0.5753, 0.8779, 0.6813], ["Nb", 0.8989, 0.4165, 0.7151], ["N", 0.6723, 0.3482, 0.9588], ["Si", 0.9132, 0.3205, 0.8482], ["O", 0.2831, 0.6255, 0.9613], ["O", 0.2805, 0.6659, 0.8128], ["O", 0.4676, 0.4955, 0.6417], ["Nb", 0.7381, 0.7032, 0.7916], ["Nb", 0.7282, 0.0759, 0.6757], ["O", 0.2, 0.7142, 0.7631], ["Nb", 0.6534, 0.9176, 0.8033], ["O", 0.6859, 0.3468, 0.6382], ["Si", 0.817, 0.4857, 0.6506], ["O", 0.3292, 0.2406, 0.8002], ["N", 0.7646, 0.0893, 0.7822], ["Nb", 0.499, 0.2403, 0.9383], ["N", 0.7837, 0.8617, 0.8129], ["Nb", 0.8376, 0.8146, 0.938], ["O", 0.1418, 0.039, 0.7759], ["N", 0.1243, 0.875, 0.7317], ["Nb", 0.6692, 0.3734, 0.8324], ["Si", 0.4263, 0.7756, 0.8995], ["O", 0.3349, 0.9321, 0.7982], ["Nb", 0.3732, 0.1786, 0.8789], ["Si", 0.8278, 0.3533, 0.9479], ["Si", 0.4821, 0.6715, 0.7693], ["O", 0.7324, 0.5422, 0.8108], ["Nb", 0.8466, 0.8031, 0.6632], ["N", 0.3832, 0.5695, 0.7422], ["O", 0.2991, 0.0545, 0.9142], ["N", 0.7587, 0.4993, 0.8726], ["O", 0.2597, 0.3984, 0.9413], ["O", 0.7356, 0.8659, 0.9609], ["O", 0.4156, 0.0556, 0.8565], ["O", 0.5024, 0.5747, 0.9642], ["N", 0.1654, 0.7959, 0.6405], ["O", 0.5976, 0.9594, 0.8365], ["O", 0.4318, 0.1449, 0.7485], ["Nb", 0.3185, 0.3336, 0.6629], ["O", 0.7404, 0.3146, 0.7381], ["O", 0.9091, 0.7962, 0.7685], ["O", 0.9501, 0.9331, 0.6358], ["N", 0.4429, 0.2723, 0.6908], ["O", 0.2224, 0.3018, 0.7546], ["O", 0.8145, 0.4712, 0.6853], ["O", 0.6535, 0.7823, 0.6372], ["O", 0.9849, 0.4645, 0.8666], ["O", 0.9795, 0.222, 0.8552], ["O", 0.1789, 0.3202, 0.6391], ["O", 0.2119, 0.1648, 0.8626], ["Si", 0.1364, 0.9127, 0.6956], ["O", 0.1102, 0.2369, 0.9019], ["Nb", 0.5594, 0.5901, 0.7225], ["O", 0.4589, 0.0384, 0.9557], ["Si", 0.3168, 0.941, 0.9359], ["N", 0.5832, 0.2289, 0.8033], ["O", 0.8101, 0.6261, 0.6394], ["O", 0.8219, 0.2168, 0.9607], ["O", 0.1372, 0.056, 0.688], ["N", 0.736, 0.2439, 0.8534], ["Nb", 0.5006, 0.6966, 0.6629], ["Nb", 0.1631, 0.1931, 0.9393], ["Nb", 0.6106, 0.5258, 0.8864], ["O", 0.5738, 0.9243, 0.8943], ["O", 0.441, 0.6537, 0.9166], ["O", 0.9275, 0.3636, 0.8138], ["O", 0.9748, 0.4936, 0.9613], ["N", 0.1497, 0.2786, 0.6969], ["N", 0.5193, 0.6445, 0.803], ["Nb", 0.164, 0.6576, 0.6601], ["O", 0.9722, 0.5055, 0.6406], ["N", 0.9776, 0.7894, 0.6832], ["Si", 0.0297, 0.1021, 0.701], ["O", 0.0071, 0.977, 0.9317], ["Si", 0.1894, 0.2035, 0.7816], ["Si", 0.3104, 0.78, 0.7887], ["Si", 0.1139, 0.716, 0.7352], ["N", 0.4672, 0.3446, 0.9062], ["N", 0.3363, 0.6687, 0.6435], ["O", 0.2948, 0.9552, 0.6858], ["O", 0.0086, 0.3489, 0.7466]]}, "structure_after_r2scan": {"lattice_angstrom": [[9.567, 5.524, 0.0], [-9.567, 5.524, 0.0], [0.0, 0.0, 46.751]], "sites_fractional": [["Ga", 0.9995, 0.496, 0.5987], ["Ga", 0.1661, 0.8272, 0.6009], ["Ga", 0.997, 0.9909, 0.5989], ["Ga", 0.1684, 0.3272, 0.6009], ["Ga", 0.3343, 0.6628, 0.6015], ["Ga", 0.3318, 0.1624, 0.6003], ["Ga", 0.4982, 0.4948, 0.6013], ["Ga", 0.6668, 0.8266, 0.5988], ["Ga", 0.4994, 0.9986, 0.5993], ["Ga", 0.6655, 0.3284, 0.599], ["Ga", 0.8324, 0.66, 0.5986], ["Ga", 0.8281, 0.1579, 0.6002], ["N", 0.1678, 0.6597, 0.5861], ["N", 0.3308, 0.9956, 0.5863], ["N", 0.1634, 0.1593, 0.5865], ["N", 0.3329, 0.4961, 0.5868], ["N", 0.5002, 0.8307, 0.5871], ["N", 0.4998, 0.3307, 0.5865], ["N", 0.6653, 0.6585, 0.586], ["N", 0.8314, 0.9949, 0.586], ["N", 0.6672, 0.1639, 0.5857], ["N", 0.8337, 0.4951, 0.5854], ["N", 0.9996, 0.825, 0.5857], ["N", 0.9986, 0.3263, 0.5883], ["Ga", 0.1674, 0.6662, 0.5447], ["Ga", 0.3326, 0.9995, 0.5448], ["Ga", 0.1665, 0.1659, 0.5447], ["Ga", 0.3335, 0.4999, 0.5451], ["Ga", 0.4995, 0.8328, 0.5449], ["Ga", 0.4999, 0.3336, 0.5448], ["Ga", 0.6661, 0.6649, 0.5444], ["Ga", 0.8331, 0.9995, 0.5444], ["Ga", 0.6668, 0.1664, 0.5443], ["Ga", 0.8334, 0.4996, 0.544], ["Ga", 0.0005, 0.8321, 0.5444], ["Ga", 0.0001, 0.3322, 0.5452], ["N", 0.0, 0.5, 0.5309], ["N", 0.1667, 0.8333, 0.5309], ["N", 0.0, 0.0, 0.5309], ["N", 0.1667, 0.3333, 0.5309], ["N", 0.3333, 0.6667, 0.5309], ["N", 0.3333, 0.1667, 0.5309], ["N", 0.5, 0.5, 0.5309], ["N", 0.6667, 0.8333, 0.5309], ["N", 0.5, 0.0, 0.5309], ["N", 0.6667, 0.3333, 0.5309], ["N", 0.8333, 0.6667, 0.5309], ["N", 0.8333, 0.1667, 0.5309], ["Ga", 0.0, 0.5, 0.489], ["Ga", 0.1667, 0.8333, 0.489], ["Ga", 0.0, 0.0, 0.489], ["Ga", 0.1667, 0.3333, 0.489], ["Ga", 0.3333, 0.6667, 0.489], ["Ga", 0.3333, 0.1667, 0.489], ["Ga", 0.5, 0.5, 0.489], ["Ga", 0.6667, 0.8333, 0.489], ["Ga", 0.5, 0.0, 0.489], ["Ga", 0.6667, 0.3333, 0.489], ["Ga", 0.8333, 0.6667, 0.489], ["Ga", 0.8333, 0.1667, 0.489], ["N", 0.1667, 0.6667, 0.4753], ["N", 0.3333, 1.0, 0.4753], ["N", 0.1667, 0.1667, 0.4753], ["N", 0.3333, 0.5, 0.4753], ["N", 0.5, 0.8333, 0.4753], ["N", 0.5, 0.3333, 0.4753], ["N", 0.6667, 0.6667, 0.4753], ["N", 0.8333, 1.0, 0.4753], ["N", 0.6667, 0.1667, 0.4753], ["N", 0.8333, 0.5, 0.4753], ["N", 0.0, 0.8333, 0.4753], ["N", 1.0, 0.3333, 0.4753], ["Ga", 0.1667, 0.6667, 0.4335], ["Ga", 0.3333, 1.0, 0.4335], ["Ga", 0.1667, 0.1667, 0.4335], ["Ga", 0.3333, 0.5, 0.4335], ["Ga", 0.5, 0.8333, 0.4335], ["Ga", 0.5, 0.3333, 0.4335], ["Ga", 0.6667, 0.6667, 0.4335], ["Ga", 0.8333, 1.0, 0.4335], ["Ga", 0.6667, 0.1667, 0.4335], ["Ga", 0.8333, 0.5, 0.4335], ["Ga", 0.0, 0.8333, 0.4335], ["Ga", 1.0, 0.3333, 0.4335], ["N", 0.0, 0.5, 0.4198], ["N", 0.1667, 0.8333, 0.4198], ["N", 0.0, 0.0, 0.4198], ["N", 0.1667, 0.3333, 0.4198], ["N", 0.3333, 0.6667, 0.4198], ["N", 0.3333, 0.1667, 0.4198], ["N", 0.5, 0.5, 0.4198], ["N", 0.6667, 0.8333, 0.4198], ["N", 0.5, 0.0, 0.4198], ["N", 0.6667, 0.3333, 0.4198], ["N", 0.8333, 0.6667, 0.4198], ["N", 0.8333, 0.1667, 0.4198], ["Ga", 0.0, 0.5, 0.3779], ["Ga", 0.1667, 0.8333, 0.3779], ["Ga", 0.0, 0.0, 0.3779], ["Ga", 0.1667, 0.3333, 0.3779], ["Ga", 0.3333, 0.6667, 0.3779], ["Ga", 0.3333, 0.1667, 0.3779], ["Ga", 0.5, 0.5, 0.3779], ["Ga", 0.6667, 0.8333, 0.3779], ["Ga", 0.5, 0.0, 0.3779], ["Ga", 0.6667, 0.3333, 0.3779], ["Ga", 0.8333, 0.6667, 0.3779], ["Ga", 0.8333, 0.1667, 0.3779], ["N", 0.1667, 0.6667, 0.3642], ["N", 0.3333, 1.0, 0.3642], ["N", 0.1667, 0.1667, 0.3642], ["N", 0.3333, 0.5, 0.3642], ["N", 0.5, 0.8333, 0.3642], ["N", 0.5, 0.3333, 0.3642], ["N", 0.6667, 0.6667, 0.3642], ["N", 0.8333, 1.0, 0.3642], ["N", 0.6667, 0.1667, 0.3642], ["N", 0.8333, 0.5, 0.3642], ["N", 0.0, 0.8333, 0.3642], ["N", 1.0, 0.3333, 0.3642], ["H", 0.3333, 1.0, 0.3424], ["H", 0.1667, 0.1667, 0.3424], ["H", 0.3333, 0.5, 0.3424], ["H", 0.5, 0.8333, 0.3424], ["H", 0.6667, 0.6667, 0.3424], ["H", 0.6667, 0.1667, 0.3424], ["H", 0.8333, 0.5, 0.3424], ["H", 0.0, 0.8333, 0.3424], ["H", 1.0, 0.3333, 0.3424], ["Ga", 0.9999, 0.5026, 0.0023], ["Ga", 0.1689, 0.8448, 0.9988], ["Ga", 0.0085, 0.0247, 0.0009], ["Ga", 0.1579, 0.3216, 0.0009], ["Ga", 0.3285, 0.6644, 0.0007], ["Ga", 0.3363, 0.1762, 0.0003], ["Ga", 0.5009, 0.508, 0.0008], ["Ga", 0.6735, 0.8386, 0.9987], ["Ga", 0.4983, 0.0086, 0.9974], ["Ga", 0.6683, 0.3402, 0.9994], ["Ga", 0.8379, 0.6751, 0.0014], ["Ga", 0.8356, 0.1736, 0.9983], ["N", 0.1659, 0.6737, 0.0134], ["N", 0.3357, 0.0069, 0.0134], ["N", 0.1775, 0.1721, 0.0178], ["N", 0.3264, 0.4963, 0.0137], ["N", 0.5008, 0.8374, 0.0102], ["N", 0.5052, 0.3429, 0.0137], ["N", 0.6704, 0.6736, 0.0142], ["N", 0.8331, 0.0078, 0.0137], ["N", 0.6647, 0.1695, 0.0129], ["N", 0.8348, 0.5064, 0.0142], ["N", 0.0043, 0.8482, 0.0128], ["N", 0.9999, 0.3374, 0.0145], ["Ga", 0.1665, 0.6679, 0.0554], ["Ga", 0.3338, 0.0012, 0.055], ["Ga", 0.1683, 0.1671, 0.0575], ["Ga", 0.3317, 0.4983, 0.0554], ["Ga", 0.5009, 0.835, 0.0543], ["Ga", 0.5006, 0.3343, 0.0553], ["Ga", 0.6673, 0.6678, 0.0556], ["Ga", 0.8333, 0.0014, 0.0552], ["Ga", 0.6662, 0.1666, 0.0547], ["Ga", 0.8327, 0.5002, 0.0558], ["Ga", 0.0015, 0.8364, 0.055], ["Ga", 0.9998, 0.333, 0.0558], ["N", 0.0, 0.5, 0.0692], ["N", 0.1667, 0.8333, 0.0692], ["N", 0.0, 0.0, 0.0692], ["N", 0.1667, 0.3333, 0.0692], ["N", 0.3333, 0.6667, 0.0692], ["N", 0.3333, 0.1667, 0.0692], ["N", 0.5, 0.5, 0.0692], ["N", 0.6667, 0.8333, 0.0692], ["N", 0.5, 0.0, 0.0692], ["N", 0.6667, 0.3333, 0.0692], ["N", 0.8333, 0.6667, 0.0692], ["N", 0.8333, 0.1667, 0.0692], ["Ga", 0.0, 0.5, 0.1111], ["Ga", 0.1667, 0.8333, 0.1111], ["Ga", 0.0, 0.0, 0.1111], ["Ga", 0.1667, 0.3333, 0.1111], ["Ga", 0.3333, 0.6667, 0.1111], ["Ga", 0.3333, 0.1667, 0.1111], ["Ga", 0.5, 0.5, 0.1111], ["Ga", 0.6667, 0.8333, 0.1111], ["Ga", 0.5, 0.0, 0.1111], ["Ga", 0.6667, 0.3333, 0.1111], ["Ga", 0.8333, 0.6667, 0.1111], ["Ga", 0.8333, 0.1667, 0.1111], ["N", 0.1667, 0.6667, 0.1248], ["N", 0.3333, 1.0, 0.1248], ["N", 0.1667, 0.1667, 0.1248], ["N", 0.3333, 0.5, 0.1248], ["N", 0.5, 0.8333, 0.1248], ["N", 0.5, 0.3333, 0.1248], ["N", 0.6667, 0.6667, 0.1248], ["N", 0.8333, 1.0, 0.1248], ["N", 0.6667, 0.1667, 0.1248], ["N", 0.8333, 0.5, 0.1248], ["N", 0.0, 0.8333, 0.1248], ["N", 1.0, 0.3333, 0.1248], ["Ga", 0.1667, 0.6667, 0.1667], ["Ga", 0.3333, 1.0, 0.1667], ["Ga", 0.1667, 0.1667, 0.1667], ["Ga", 0.3333, 0.5, 0.1667], ["Ga", 0.5, 0.8333, 0.1667], ["Ga", 0.5, 0.3333, 0.1667], ["Ga", 0.6667, 0.6667, 0.1667], ["Ga", 0.8333, 1.0, 0.1667], ["Ga", 0.6667, 0.1667, 0.1667], ["Ga", 0.8333, 0.5, 0.1667], ["Ga", 0.0, 0.8333, 0.1667], ["Ga", 1.0, 0.3333, 0.1667], ["N", 0.0, 0.5, 0.1803], ["N", 0.1667, 0.8333, 0.1803], ["N", 0.0, 0.0, 0.1803], ["N", 0.1667, 0.3333, 0.1803], ["N", 0.3333, 0.6667, 0.1803], ["N", 0.3333, 0.1667, 0.1803], ["N", 0.5, 0.5, 0.1803], ["N", 0.6667, 0.8333, 0.1803], ["N", 0.5, 0.0, 0.1803], ["N", 0.6667, 0.3333, 0.1803], ["N", 0.8333, 0.6667, 0.1803], ["N", 0.8333, 0.1667, 0.1803], ["Ga", 0.0, 0.5, 0.2222], ["Ga", 0.1667, 0.8333, 0.2222], ["Ga", 0.0, 0.0, 0.2222], ["Ga", 0.1667, 0.3333, 0.2222], ["Ga", 0.3333, 0.6667, 0.2222], ["Ga", 0.3333, 0.1667, 0.2222], ["Ga", 0.5, 0.5, 0.2222], ["Ga", 0.6667, 0.8333, 0.2222], ["Ga", 0.5, 0.0, 0.2222], ["Ga", 0.6667, 0.3333, 0.2222], ["Ga", 0.8333, 0.6667, 0.2222], ["Ga", 0.8333, 0.1667, 0.2222], ["N", 0.1667, 0.6667, 0.2359], ["N", 0.3333, 1.0, 0.2359], ["N", 0.1667, 0.1667, 0.2359], ["N", 0.3333, 0.5, 0.2359], ["N", 0.5, 0.8333, 0.2359], ["N", 0.5, 0.3333, 0.2359], ["N", 0.6667, 0.6667, 0.2359], ["N", 0.8333, 1.0, 0.2359], ["N", 0.6667, 0.1667, 0.2359], ["N", 0.8333, 0.5, 0.2359], ["N", 0.0, 0.8333, 0.2359], ["N", 1.0, 0.3333, 0.2359], ["H", 0.3333, 1.0, 0.2577], ["H", 0.1667, 0.1667, 0.2577], ["H", 0.3333, 0.5, 0.2577], ["H", 0.5, 0.8333, 0.2577], ["H", 0.6667, 0.6667, 0.2577], ["H", 0.6667, 0.1667, 0.2577], ["H", 0.8333, 0.5, 0.2577], ["H", 0.0, 0.8333, 0.2577], ["H", 1.0, 0.3333, 0.2577], ["N", 0.1359, 0.5239, 0.7034], ["O", 0.8925, 0.0137, 0.6858], ["O", 0.3844, 0.7156, 0.8687], ["N", 0.6694, 0.7207, 0.7524], ["O", 0.8564, 0.365, 0.9138], ["O", 0.8638, 0.699, 0.9621], ["Nb", 0.9487, 0.2455, 0.7829], ["O", 0.5292, 0.339, 0.8508], ["N", 0.2672, 0.4258, 0.8524], ["N", 0.0582, 0.1748, 0.9711], ["Nb", 0.6035, 0.0749, 0.8714], ["N", 0.3248, 0.8074, 0.9188], ["Si", 0.057, 0.9301, 0.7521], ["O", 0.0784, 0.1984, 0.7979], ["O", 0.8805, 0.2436, 0.6946], ["Nb", 0.5764, 0.2628, 0.7207], ["Nb", 0.4429, 0.113, 0.6647], ["O", 0.5075, 0.0333, 0.6378], ["Nb", 0.1381, 0.6702, 0.9392], ["Si", 0.1569, 0.2687, 0.8684], ["Si", 0.9172, 0.4938, 0.8904], ["O", 0.6109, 0.1445, 0.6915], ["O", 0.615, 0.4481, 0.7341], ["O", 0.6814, 0.6891, 0.6882], ["O", 0.5754, 0.1758, 0.9019], ["O", 0.7923, 0.1164, 0.6395], ["O", 0.4133, 0.5222, 0.6913], ["N", 0.2002, 0.6775, 0.7035], ["O", 0.0138, 0.0309, 0.7337], ["Nb", 0.2203, 0.4188, 0.7264], ["O", 0.7373, 0.6907, 0.9072], ["N", 0.0251, 0.639, 0.9091], ["N", 0.353, 0.1871, 0.6403], ["N", 0.1822, 0.8442, 0.958], ["O", 0.4945, 0.8266, 0.7728], ["O", 0.5618, 0.6024, 0.8579], ["Si", 0.3807, 0.5562, 0.9452], ["Nb", 0.4337, 0.1301, 0.7901], ["Nb", 0.3969, 0.5985, 0.8409], ["O", 0.9821, 0.5835, 0.7377], ["N", 0.3367, 0.2045, 0.9598], ["O", 0.5886, 0.8788, 0.6818], ["Nb", 0.9207, 0.4149, 0.7154], ["N", 0.6803, 0.3473, 0.9581], ["Si", 0.9328, 0.3139, 0.8481], ["O", 0.2901, 0.6212, 0.9615], ["O", 0.3105, 0.6675, 0.8113], ["O", 0.4772, 0.4921, 0.6415], ["Nb", 0.7649, 0.7054, 0.7923], ["Nb", 0.7458, 0.0754, 0.6766], ["O", 0.2239, 0.7174, 0.763], ["Nb", 0.6775, 0.9106, 0.806], ["O", 0.6949, 0.3466, 0.6382], ["Si", 0.8275, 0.4833, 0.6513], ["O", 0.3519, 0.2443, 0.8008], ["N", 0.7861, 0.0813, 0.7829], ["Nb", 0.5029, 0.2449, 0.9374], ["N", 0.8176, 0.8643, 0.8138], ["Nb", 0.8403, 0.8151, 0.9379], ["O", 0.1684, 0.0385, 0.7755], ["N", 0.1457, 0.8748, 0.7306], ["Nb", 0.699, 0.3813, 0.8338], ["Si", 0.4381, 0.7771, 0.9006], ["O", 0.3617, 0.9336, 0.7986], ["Nb", 0.4046, 0.1915, 0.8787], ["Si", 0.834, 0.3506, 0.9479], ["Si", 0.5103, 0.6836, 0.768], ["O", 0.7623, 0.5481, 0.8111], ["Nb", 0.859, 0.8035, 0.6645], ["N", 0.4046, 0.5718, 0.7426], ["O", 0.3214, 0.0563, 0.9147], ["N", 0.7818, 0.4959, 0.8729], ["O", 0.2635, 0.3968, 0.9407], ["O", 0.7347, 0.8634, 0.9604], ["O", 0.4428, 0.0635, 0.8553], ["O", 0.5078, 0.5677, 0.964], ["N", 0.169, 0.7874, 0.6396], ["O", 0.6205, 0.9517, 0.8388], ["O", 0.4558, 0.146, 0.7488], ["Nb", 0.335, 0.3298, 0.6639], ["O", 0.7594, 0.311, 0.738], ["O", 0.9322, 0.7972, 0.7679], ["O", 0.9564, 0.9311, 0.6359], ["N", 0.4617, 0.2735, 0.6906], ["O", 0.2426, 0.2994, 0.7551], ["O", 0.8315, 0.4701, 0.6857], ["O", 0.659, 0.7792, 0.6372], ["O", 0.0048, 0.4561, 0.867], ["O", 0.0024, 0.2173, 0.8536], ["O", 0.1927, 0.3158, 0.6397], ["O", 0.2385, 0.176, 0.8643], ["Si", 0.1516, 0.9107, 0.6948], ["O", 0.1163, 0.2366, 0.9018], ["Nb", 0.5809, 0.5884, 0.7225], ["O", 0.4674, 0.0365, 0.9575], ["Si", 0.3288, 0.942, 0.9368], ["N", 0.6063, 0.2359, 0.8034], ["O", 0.8207, 0.6241, 0.6398], ["O", 0.8274, 0.2134, 0.9606], ["O", 0.1525, 0.0545, 0.6871], ["N", 0.7566, 0.2383, 0.8532], ["Nb", 0.5103, 0.6963, 0.6641], ["Nb", 0.1641, 0.1906, 0.9394], ["Nb", 0.6316, 0.5278, 0.8847], ["O", 0.5857, 0.9245, 0.8961], ["O", 0.45, 0.6518, 0.9169], ["O", 0.9476, 0.3583, 0.8137], ["O", 0.981, 0.4922, 0.9616], ["N", 0.1703, 0.2796, 0.6977], ["N", 0.5585, 0.6706, 0.8019], ["Nb", 0.1756, 0.6565, 0.6605], ["O", 0.9796, 0.501, 0.6398], ["N", 0.9899, 0.7877, 0.6835], ["Si", 0.0496, 0.1026, 0.7017], ["O", 0.0106, 0.9764, 0.9317], ["Si", 0.2111, 0.2006, 0.7824], ["Si", 0.3389, 0.7853, 0.7881], ["Si", 0.1388, 0.7179, 0.735], ["N", 0.4933, 0.3646, 0.9074], ["N", 0.3436, 0.6635, 0.6432], ["O", 0.3072, 0.9501, 0.6838], ["O", 0.0271, 0.3455, 0.7463]]}, "definitions": "The barrier for holes is the channel's valence edge less the insulator's, and that for electrons is the insulator's conduction edge less the channel's. By our own rule, the glass's valence edge passes over one filled level for every 20 anions, which in oxides usually puts it 0.2 to 0.7 eV under the highest, and with nitrogen can put it further. Its conduction edge passes over up to as many empty levels that are spread over fewer than ten atoms.", "run_times": ["r²SCAN and HSE06 on the channel's crystal (4 atoms): 11 s on 16 vCPUs (Intel Xeon).", "melt, quench and vibrations of the glass with PET-MAD, 6 runs (105 atoms): 771 to 2,926 s each on 4 vCPUs (AMD EPYC, Intel Xeon).", "r²SCAN relaxation of the glass in the DFT code, 6 runs (105 atoms): 146 to 592 s each on 16 vCPUs (AMD EPYC, Intel Xeon).", "levels of the glass in the DFT code, once with HSE06 and twice with dielectric-dependent PBE0, 6 runs (105 atoms): 245 to 560 s each on 16 vCPUs (AMD EPYC, Intel Xeon).", "melt and quench of the insulator on the channel with PET-MAD, 10 runs (290 atoms): 777 to 7,486 s each on 16 vCPUs (AMD EPYC, Intel Xeon).", "r²SCAN relaxation of the stack in the DFT code, 10 runs (380 atoms): 376 to 1,000 s each on 16 vCPUs (AMD EPYC, Intel Xeon)."]}